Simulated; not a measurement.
{"formula": "Hf2CuGa2", "space_group": "C2/m", "property": "optical response and colour of a metal", "method": {"name": "r²SCAN", "program": "dft", "known_error": "In our tests on 21 metals, its reflectance near 633 nm missed the measured one by 4 percentage points in the median, but by 19 to 28 in copper, TiN and AuAl₂, and in an earlier test by 38 in VN."}, "notes": ["The spectrum is that of independent particles, without local fields or spin–orbit coupling. The free electrons' damping isn't calculated, but taken as 0.1 eV. The transitions between bands are smeared by 0.1 eV, and their lifetimes, which would smooth peaks and dips, are left out.", "A reflectance is a flat surface's at normal incidence, and the colour is that of its mirror reflection in daylight. They and ε are means over polarisations. The film is free-standing and has that mean ε, and the sunlight is AM1.5G. The sphere is far smaller than the wavelength, and a value for a range is a mean over photon energy.", "r²SCAN puts the filled d bands of Cu too high, so any transitions from them begin too low, in a true metal by some tenths of an eV.", "The lowest plasmon is taken as the first energy at which ε₁ rises through zero with an ε₂ under 2, or under 5 if that zero is sharp. The strongest peak of energy loss can lie far higher. Over 8 eV ε₁ often grazes zero, so the plasmon can be many eV wide, and another zero could have counted. Its energy hasn't been tested against measurement."], "structure": {"cell": {"a": 9.878, "b": 4.043, "c": 9.51, "beta": 117.03}, "sites": [["Hf", "4i", 0.0009, 0, 0.3212], ["Hf", "4i", 0.1825, 0, 0.0959], ["Cu", "4i", 0.2785, 0, 0.6544], ["Ga", "4i", 0.3559, 0, 0.4349], ["Ga", "4i", 0.4751, 0, 0.1179]], "relaxed_in": "r²SCAN", "starting_structure": "a calculated one from the Alexandria database"}, "values": {"unscreened_plasma_energy_of_free_electrons_eV": 3.53, "least_unscreened_plasma_energy_over_polarisations_eV": 3.15, "polarisation_of_plasmon_and_onset": "in the direction in which the crystal conducts best", "lowest_plasmon_eV": 16.38, "interband_onset_eV": null, "reflectance_percent": {"450 nm": 41, "550 nm": 48, "633 nm": 51, "650 nm": 52}, "permittivity_at_633_nm": {"ε1": -0.74, "ε2": 16}, "interband_ε2": {"0.5 eV": 39, "0.75 eV": 42, "1 eV": 39, "1.25 eV": 30, "1.5 eV": 23, "2 eV": 15, "3 eV": 11, "5 eV": 11}, "plasmonic_quality_−ε1/ε2_at_633_nm": 0.05, "colour_CIELAB": {"L*": 74, "a*": 1, "b*": 7, "C*": 7}, "sunlight_absorbed_by_an_opaque_piece_percent": 46, "daylight_through_a_10_nm_film_percent": 31, "width_of_hyperbolic_range_eV": 0.0, "absorption_of_a_small_sphere_in_water_um2_per_um3": {"400 to 700 nm": 18, "700 to 1350 nm": 5.2}, "mean_interband_ε2_from_800_to_2500_nm": 35}, "ground_state": {"method": "r²SCAN", "program": "dft", "energy_above_hull_meV_per_atom": 14, "magnetic_order": "none"}, "notes_on_the_results": {"notes": ["The free electrons' plasma energy is 3.53 eV (4.0 at 18° from c, 3.4 at 45° from a and 3.2 along b). The plasmon is given for light polarised in the direction in which the crystal conducts best. That polarisation's ε₁ first rises through zero at 0.68 eV, but with an ε₂ of 53 that is too damped to count as a plasmon. The lowest zero that is sharp, or has little loss, is the plasmon at 16.38 eV.", "For light polarised in the direction in which the crystal conducts best, the ε₂ of the transitions between bands is already over 1 at 0.3 eV, the lowest energy that is looked at, so no onset is given. A clear window, in which it stays under 1 just above the plasmon, is looked for only where the plasmon lies under 5 eV.", "At 633 nm, by axis, ε is −2.8 + 14i at 37° from c, −0.40 + 15i at 10° from a and 1.0 + 18i along b.", "The absorption of a small sphere of it in water has no strong, clear peak between 0.5 and 5 eV, but rises to 38 μm² per μm³ by 5 eV. The sphere's plasmon needs ε₁ near −3.5 and a small ε₂.", "From 0.77 eV to 2.71 eV, ε₁ is negative for one polarisation and positive for another, and that is the widest of several such stretches. But to count as hyperbolic it has to be larger in size than ε₂ in both, and no such range is 0.05 eV wide. Within that stretch it comes nearest at 1.49 eV, where ε is −12 + 19i at 7° from c and 6.1 + 23i along b."]}, "run_times": {"this_property": ["r²SCAN single point with independent-particle optics (10 atoms, 450 k-points, 169 bands, k·p interpolation between the k-points): 74 s on 16 vCPUs (AMD EPYC)."]}}